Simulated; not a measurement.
{"material": "amorphous Cu₅₈Zr₄₂", "nominal_atomic_percent": {"Cu": 58.0, "Zr": 42.0}, "how_its_cells_were_made": "The learned potential PET-MAD-S 1.6 cooled 6 melts of about 100 atoms (starting temperature 1600 to 2000 K) at 13 to 16 K/ps, with its pressure corrected to DFT's, to 45% of their starting temperature, and then to 300 K in a few ps. VASP, in r²SCAN at one k-point, without spin, then relaxed each glass's atoms and volume at 0 K. So fast a quench leaves more disorder than a real glass has, and the composition may really crystallise or unmix.", "cell": "Number 6 of 6. One cell's values scatter about the glass's.", "atoms_in_the_cell": {"Cu": 58, "Zr": 42}, "structure": {"method": "A learned potential's quench, relaxed in r²SCAN by VASP.", "cubic_cell_side_angstrom": 11.81, "positions_angstrom": {"Cu": [[4.44, 9.41, 4.35], [1.65, 6.24, 5.49], [9.43, 7.05, 1.95], [6.99, 5.97, 4.95], [4.59, 11.58, 3.19], [11.69, 11.63, 5.65], [2.63, 8.51, 6.54], [1.18, 8.68, 8.61], [11.78, 9.55, 3.8], [3.74, 2.3, 11.62], [6.73, 0.45, 1.81], [2.16, 8.24, 4.13], [10.92, 4.67, 1.54], [2.27, 7.46, 1.06], [5.44, 4.25, 6.02], [0.55, 10.92, 7.93], [7.86, 9.72, 6.35], [10.92, 2.8, 3.07], [2.96, 10.57, 8.1], [1.13, 5.49, 0.38], [6.89, 11.39, 8.48], [8.39, 7.41, 11.53], [6.4, 5.76, 11.57], [6.2, 7.96, 6.67], [2.57, 5.78, 3.13], [9.37, 9.72, 10.96], [0.52, 4.46, 4.12], [5.78, 9.56, 2.2], [10.37, 5.29, 7.86], [2.49, 0.98, 3.16], [8.69, 4.92, 0.48], [8.24, 4.38, 6.43], [11.27, 2.29, 0.53], [0.96, 1.96, 4.71], [10.4, 11.71, 0.37], [1.35, 3.98, 6.44], [8.78, 1.01, 8.95], [9.63, 10.85, 4.93], [9.44, 3.15, 8.35], [6.67, 8.45, 4.37], [9.2, 1.33, 4.1], [0.85, 7.51, 10.73], [5.17, 5.03, 3.47], [2.08, 0.33, 9.81], [6.83, 4.2, 1.89], [2.85, 6.24, 10.52], [6.95, 9.41, 0.0], [5.11, 10.08, 9.71], [10.74, 1.08, 7.41], [10.74, 6.79, 0.11], [9.04, 2.65, 10.79], [0.07, 3.29, 8.32], [10.9, 5.97, 5.54], [3.83, 3.0, 7.48], [11.71, 10.27, 10.22], [4.22, 7.53, 2.63], [6.2, 5.81, 7.6], [3.41, 5.3, 7.22]], "Zr": [[7.94, 0.9, 6.44], [4.57, 1.01, 9.27], [11.31, 1.14, 9.94], [5.22, 10.3, 6.82], [6.76, 2.84, 8.14], [11.43, 0.18, 2.93], [4.75, 11.38, 0.27], [11.71, 9.4, 0.93], [2.78, 9.86, 2.09], [1.64, 0.44, 0.58], [3.21, 3.57, 4.62], [8.71, 7.09, 6.83], [4.1, 7.68, 8.57], [10.97, 4.5, 10.59], [8.78, 2.09, 1.56], [9.19, 4.99, 3.6], [6.8, 6.98, 2.12], [9.72, 10.42, 8.0], [1.77, 1.39, 7.26], [4.83, 1.2, 5.67], [8.73, 9.98, 1.89], [1.07, 5.98, 8.24], [10.37, 7.77, 9.32], [4.04, 5.08, 0.99], [11.7, 8.45, 6.26], [7.25, 8.56, 9.25], [6.44, 2.91, 11.33], [0.15, 6.85, 2.98], [1.55, 3.33, 1.83], [8.07, 5.36, 9.54], [10.56, 3.13, 5.8], [4.81, 7.91, 11.65], [4.3, 6.8, 5.24], [4.78, 4.57, 9.54], [2.54, 9.65, 10.81], [9.36, 8.33, 4.23], [4.66, 2.22, 2.2], [2.31, 10.9, 5.11], [7.64, 0.05, 11.01], [7.04, 11.17, 4.17], [1.94, 3.41, 10.25], [6.88, 2.97, 4.23]]}}, "density": {"method": "The volume that VASP's r²SCAN gave after the learned potential's quench.", "known_error": "Against 31 measured amorphous metals it was 3% high on average, and its root-mean-square error in a change was 9%.", "g_per_cm3": 7.58}, "resistivity": {"method": "Calculated by the Kubo–Greenwood formula, in r²SCAN without spin, by our plane-wave PAW DFT code, at 500 eV on a shifted 3×3×3 mesh. The formula's delta function is broadened to a half-width of 0.1 eV at 1/e of its height. The conductivity is averaged over the axes. The structure is VASP's relaxed one, with no thermal motion, so the temperature enters only by the Fermi function. Spin–orbit coupling, localisation beyond the cell, and a real sample's impurities, voids and surfaces are left out.", "known_error": "It narrowly missed our bar on 93 measured amorphous metals with under 40% of Mn, Fe and Co. It was about 10% low on average, and the root-mean-square error of the logarithm was 26% (32% among films), against 53% for one constant. By a split made afterwards, the 71 that are based on transition metals give 21% against 28%, with 83% of clearly different pairs in the right order, where our bar is 85%. All ten that measure over 300 µΩ cm came out at 0.4 to 0.7 of that. Only one of the 93 held nitrogen, and none was a boride or phosphide of an early transition metal.", "at_300_k_microohm_cm": 174.0, "at_other_broadenings_microohm_cm": {"0.05 eV": 186.0, "0.2 eV": 168.0, "0.4 eV": 163.0}, "notes_on_the_results": {"cautions": ["Among the checked alloys that were calculated at 100 to 200 µΩ cm, one constant did as well as this method (22%), so a small difference from another such alloy may not be real."]}}, "density_of_states": {"method": "Our sums over the same levels, in r²SCAN without spin, by our plane-wave PAW DFT code, each broadened by exp(−x²/s²) with s = 0.15 eV, and counting both spins.", "known_error": "It wasn't checked against measurements. A measured Sommerfeld coefficient is larger than the bare one, by the electrons' coupling to vibrations and spins.", "at_the_fermi_level_per_ev_and_atom": 0.75}, "run_times": ["r²SCAN ground state and Kubo–Greenwood sums in our DFT code (100 atoms): 375 s on 16 vCPUs (AMD EPYC)."]}